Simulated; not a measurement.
{"fragment": "O", "formula": "O", "covered_by": "Al*, 12 in the cell, or 11.7 a nm²", "face": "IrAl(110)", "about": "Part of a network of reactions for the thermal atomic layer deposition of IrAl on itself. The slab was cut from the crystal at rev-vdW-DF2's lattice (a = 3.006 Å), and is 6.5 Å thick, with its lowest 50% of atoms held and Al and Ir outermost. In rev-vdW-DF2 it had the lowest surface energy, by only 1 to 3%, of 8 endings of 5 low-index faces that aren't polar, each in its smallest cell, at chemical potentials midway between those of the film's equilibria with its two neighbouring solids. In rev-vdW-DF2's tests of this slab with Cl, CO and an adatom, a finer k-mesh than the energies' moved an energy of adsorption by up to 0.04 eV (2.2%), a wider cell (where the site was the same) by 0.02 eV (1.0%), and more held layers by 0.08 eV (4.1%), where the percentages are of those energies' mean size.", "method": "Plane-wave PAW DFT in our DFT code. rev-vdW-DF2 made the structures and vibrations, from starts that learned potentials proposed, and r²SCAN+rVV10, optB88-vdW and RPBE are single points on those structures. optB88-vdW is close kin to rev-vdW-DF2, so their agreement shows little. RPBE has no dispersion, so it binds large fragments too weakly, to the slab and to each other. A star marks what is adsorbed. Energies are electronic, with no zero-point energy unless they say so. PET-MAD ran with D3 dispersion. The slab is Al32Ir32, with its lowest 32 atoms held, in a cell of 1.02 nm² by 22.5 Å, with a dipole correction. Its k-mesh is 2×2 shifted for structures and 3×3 for energies, which are extrapolated from a Gaussian smearing of 0.2 eV. Each energy had a search for lower electronic states. rev-vdW-DF2's also tested for a magnet, and the other methods have spin only where it found one. In a bond or a structure the slab's atoms are marked (s) and the layer's (l), and z is from the slab's highest atom under the layer alone. Atoms count as bonded within 1.22 times the sum of their covalent radii plus 0.1 Å, and hollows of different stacking aren't told apart. Wavenumbers are with the slab held still, so by the reduced mass the stretch of a bond to one of its atoms is too low, by up to about half where that atom is much the lighter. The layer is held still too, so the stretch of a heavy atom's bond to one of its light atoms can be several times too low. The layer serves as the surface. Its atoms stay near their places in the lowest arrangement found in which all touch the slab, and none of the slab's moves by over about 1.8 Å. Each energy is taken against that layer alone. Whatever the equation names is added to the whole layer. Whether such a layer would form, or last at a process's temperature, isn't tested here.", "the_layer_alone_in_rev-vdW-DF2": {"copies_by_their_bonds": {"Al to 2 Al and 2 Ir": 8, "Al to 2 Al": 4}, "contacts_of_bonding_length_between_copies": {"Al–Al": 24}}, "known_errors": ["Against 9 binding energies of H, O and small molecules on Ru, Rh and Ir, derived from measurements, the mean absolute error was 0.33 eV (29% of the mean size) in rev-vdW-DF2, 0.49 (43%) in r²SCAN+rVV10, 0.33 (29%) in optB88-vdW and 0.29 (25%) in RPBE. In rev-vdW-DF2, all of them were too strong. RPBE's error is mostly that of NH₃ and two alkanes, which it binds too weakly or not at all. In rev-vdW-DF2, 7 differences between them of over 0.2 eV (0.61 on average) were 25% off, and 100% had the right sign. So rev-vdW-DF2 missed our pass mark (0.2 eV and 25%, with differences under 50% off and 85% right in sign). Trends between faces are barely tested. No measured case had a halogen, a precursor or a large ligand, or was on Mo or a compound.", "That check is of clean faces. Among spectators only two values were checked, water's binding among O on Ru and CO's barrier to burning among O on Rh (with 0.44 of a layer, against the measured 0.5), and the mean absolute error was 0.18 eV (20% of the mean size) in rev-vdW-DF2, 0.33 (37%) in r²SCAN+rVV10, 0.18 (21%) in optB88-vdW and 0.27 (30%) in RPBE. These are too few for a pass.", "A lower arrangement may exist. A fragment that is no step's reactant has seldom had such a start.", "Of 161 random states and tops on covered faces, a search twice as long from another seed found one lower by over 0.1 eV for 29 (18%), by 1.12 eV at most, and only a higher one for 25. It found one for 1 of the 2 that had none.", "In 14 random cases with no spin in the narrower cells, VASP's r²SCAN+rVV10 gave the saddles' heights over their two ends within 0.008 eV of this program's on average (1.0% of their mean size), and 0.04 eV at worst."], "search": "The learned potential PET-MAD relaxed 32 starts. Another learned potential relaxed the lowest again, with more starts. DFT relaxed 4 of the proposed structures.", "reaction": "H2O(g) → O* + H2(g)", "its_energy_eV": {"covered": {"rev-vdW-DF2": -2.08, "r²SCAN+rVV10": -2.08, "optB88-vdW": -2.3, "RPBE": -1.61, "range": "0.69 eV, 34% of their mean size (0.22 eV without RPBE)", "signs": "agree"}, "clean": {"rev-vdW-DF2": -0.37, "r²SCAN+rVV10": -0.36, "optB88-vdW": -0.53, "RPBE": 0.08}}, "rise_from_the_clean_face_eV": {"rev-vdW-DF2": -1.71, "r²SCAN+rVV10": -1.72, "optB88-vdW": -1.78, "RPBE": -1.7, "range": "0.08 eV, 5% of their mean size (0.07 eV without RPBE)", "signs": "agree"}, "in_rev-vdW-DF2": {"bonded": "O to 3 Al", "bonded_on_the_clean_face": "O to 2 Al and 1 Ir", "bonds_to_the_slab_Å": {"O1–Al(l)": [1.85, 1.91, 1.91]}, "bader_charge_e": -1.78, "work_function_eV": {"the_layer_alone": 4.43, "with_it": 4.32}, "wavenumbers_cm-1": "288 400 457", "structure_Å": "O1 0.00 0.00 2.74; Al(l) -1.06 -1.50 2.89; Al(l) -1.24 1.29 2.06; Al(l) 1.63 -0.74 2.06"}, "run_times": ["a search for a fragment's layers with the learned potential PET-MAD (84 atoms): 885 s on 16 vCPUs (AMD EPYC).", "anneals by molecular dynamics, and relaxations with a learned potential, and not DFT (76 atoms): 99 s on one shared H100.", "relaxations with a learned potential, and not DFT, 2 runs (76 to 77 atoms): 1 to 2 s each on one shared H100.", "rev-vdW-DF2 relaxation of a slab in our DFT code, 9 runs (76 to 77 atoms): 26 to 141 s each on 16 vCPUs (AMD EPYC, Intel Xeon).", "rev-vdW-DF2 single point on a slab in our DFT code, with a search for lower electronic states, 3 runs (76 to 77 atoms): 12 to 243 s each on 16 vCPUs (AMD EPYC, Intel Xeon).", "a search for a fragment's poses with the learned potential PET-MAD (77 atoms): 58 s on 16 vCPUs (AMD EPYC).", "r²SCAN+rVV10 single point on a slab in our DFT code, with a search for lower electronic states, 2 runs (76 to 77 atoms): 119 to 211 s each on 16 vCPUs (AMD EPYC, Intel Xeon).", "optB88-vdW single point on a slab in our DFT code, with a search for lower electronic states, 2 runs (76 to 77 atoms): 29 to 38 s each on 16 vCPUs (AMD EPYC).", "RPBE single point on a slab in our DFT code, with a search for lower electronic states, 2 runs (76 to 77 atoms): 37 s each on 16 vCPUs (AMD EPYC).", "rev-vdW-DF2 force constants of an adsorbate by finite differences in our DFT code (77 atoms): 74 s on 16 vCPUs (Intel Xeon)."]}